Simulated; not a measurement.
{"film": "amorphous In–Ga–Zn oxide (In:Ga:Zn = 1:4:1)", "defect": "an oxygen vacancy", "method": "Plane-wave PAW DFT in VASP 6.6.1, with the potentials In_d, Ga_d_GW, Zn, O and H, at 450 eV, in a periodic amorphous cell of about 72 metal atoms, made self-consistent at the one k-point (¼, ¼, ¼). Each run begins with a rough one in PBEsol, which in a charged cell gives a BRMIX warning, as it starts from neutral atoms. Every run is a single point at a structure that r²SCAN relaxed in our DFT code, in a cell that a learned potential had quenched. A defect's structure is a minimum from a search about one site. It needn't be the lowest there, nor its charge the stable one. The cell has one defect for about 100 O, and a uniform background cancels any charge. Its O are matched to the perfect film's by the least movement, which also names any vacant site, and a distance from the defect is from the nearest of that site and its H. r²SCAN and LAK are meta-GGAs, and HSE06 is a screened hybrid. A quadrupole coupling, as NMR sees it, is C_Q = eQV_zz/h, where V_zz is the largest principal value in size of the electric field gradient at the nucleus, with the atoms at rest and no spin. η is that tensor's asymmetry, from 0 to 1, and near 1 the sign of C_Q means little. Q is 2.85783 for ²H, −25.58 for ¹⁷O, 772 for ¹¹⁵In, 107 for ⁷¹Ga and 122 for ⁶⁷Zn, in mb (Pyykkö, Mol. Phys. 116, 1328, 2018), the last good to 8%. The cores are frozen, so their polarisation is left out. The atoms described are any H, any hydroxyl's O, the nearest metal to any H on metal and, where electrons are trapped, the nearby metal or pair of metals whose spheres gain most s electrons in r²SCAN. Beside an H, those must also match the metals that hold the electrons in our DFT code. If that leaves no O or no metal, the most changed one is added, which is that within 4 Å whose 1s level the defect moves most, up or down. In, Ga and Zn count as bonded to O within 2.65, 2.35 and 2.5 Å, and to H within 2.45, 2.2 and 2.25, and H to O within 1.3.", "film's_making": "The film is modelled by 8 cubic, periodic and stoichiometric cells of 174 atoms, with no surface and no hydrogen of their own. A learned potential cooled each from a melt, at 10 K/ps from 1,900 to 700 K, at no pressure. r²SCAN relaxed the cells to zero pressure, though a cube keeps a shear stress of about 1 GPa, and aged them: it put a vacancy (neutral, and +2) or a proton at each O, or a hydride beside each metal atom, relaxed, undid that and relaxed again, and kept any form that was over 0.04 eV lower with no O–O or metal–metal bond. A wider search can still find lower ones. A sputtered or ALD film isn't made so, and its structure may differ.", "known_errors": "Against PySCF's r²SCAN with all electrons in 11 small molecules, the gradients at In, Ga and Zn were on average 10 to 12% too small with the usual potentials, and 2 to 4% with semicore ones, which free the next s and p shells. With either they were about 4% too small at O, and 3% too large at H. In four cells of amorphous InGaZnO₄, semicore potentials raised In's by 10%, Ga's by 9% and Zn's by 4%. No value here is corrected for that. In five defects' cells with the usual potentials, a cutoff of 600 eV or four k-points moved an element's in r²SCAN by under 1% on average. No larger cell was tried, and no second code has repeated a film.", "lab_check": "Against seven measured couplings of Zn, Ga and O in crystalline oxides and hydroxides, r²SCAN's median miss was 20%, which misses our bar of 15%, LAK's 20% and HSE06's 18%. r²SCAN's were 20 to 26% too small at three Ga, 43% at the one Zn, and up to 17% too large at three O. With semicore potentials, which we tried afterwards, its median miss was 18%. We found none at In or H, or in a film.", "series": "Quadrupole couplings: oxygen vacancies in amorphous In–Ga–Zn oxide (In:Ga:Zn = 1:4:1)", "cell": {"name": "cell 1, site 78", "atoms_with_no_defect": "In12 Ga48 Zn12 O102", "side_Å": 12.91, "film's_density_g/cm³": 5.53}, "charge": "0", "metals_about_the_vacant_site_in_the_perfect_film": "InGa2", "atoms_within_4_Å_of_the_defect_or_described_below,_by_their_numbers_in_this_cell,_xyz_in_Å": "the vacant site: 0.00 0.00 0.00; In 11: -1.01 0.33 -0.26; Ga 39: 1.20 -0.93 0.31; O 83: 0.08 2.46 -0.77; O 138: -2.20 -0.99 1.26; O 101: 1.47 -2.00 -1.23; O 130: -1.64 1.88 1.24; O 72: 0.69 -1.97 1.85; O 99: 2.90 -0.17 0.66; O 142: -2.63 1.08 -1.35; Ga 17: -0.11 3.03 0.95; Ga 21: -1.13 -1.91 2.41; O 89: -0.23 -0.39 -3.33; O 143: 2.62 0.98 -1.91; Ga 28: 1.77 2.56 -1.38; Zn 65: 1.72 -0.85 -2.87; O 85: 1.38 2.69 1.96", "about_this_form": ["The film doesn't go back once this defect is undone, so its changes include a lasting rearrangement."], "nuclei": [{"nucleus": "¹⁷O of atom 130", "is": "the most changed O within 4 Å", "neighbours_(and_how_many_O_each_metal_has)": "Ga at 1.93 Å (4 O), Zn at 1.97 Å (4 O), In at 2.24 Å (5 O), In at 2.25 Å (4 O)", "from_the_defect_Å": 2.79, "in_the_perfect_film": "Ga at 1.84 Å (4 O), In at 2.03 Å (5 O), Zn at 2.07 Å (5 O)", "moved_from_there_Å": 0.61, "in_the_perfect_film_in_r²SCAN": {"C_Q_MHz": 3.16, "η": 0.7}, "C_Q_MHz": {"r²SCAN": -3.27, "LAK": -3.2, "HSE06": -3.35}, "η": {"r²SCAN": 0.79, "LAK": 0.73, "HSE06": 0.8}}, {"nucleus": "¹¹⁵In of atom 11", "is": "a metal with a share of the trapped electrons", "neighbours": "O at 2.09, 2.25, 2.34 and 2.45 Å; nearest metal Ga at 2.61 Å", "from_the_defect_Å": 1.09, "in_the_perfect_film": "O at 2.05, 2.06, 2.07, 2.21 and 2.46 Å; nearest metal Ga at 3.18 Å", "moved_from_there_Å": 1.45, "s_electrons_gained_in_r²SCAN": 0.17, "in_the_perfect_film_in_r²SCAN": {"C_Q_MHz": 197, "η": 0.56}, "C_Q_MHz": {"r²SCAN": -483, "LAK": -489, "HSE06": -511}, "η": {"r²SCAN": 0.12, "LAK": 0.11, "HSE06": 0.12}}, {"nucleus": "⁷¹Ga of atom 39", "is": "a metal with a share of the trapped electrons", "neighbours": "O at 1.89, 1.90 and 1.93 Å; nearest metal In at 2.61 Å", "from_the_defect_Å": 1.55, "in_the_perfect_film": "O at 1.84, 1.89, 1.89 and 1.89 Å; nearest metal Ga at 3.01 Å", "moved_from_there_Å": 0.3, "s_electrons_gained_in_r²SCAN": 0.1, "in_the_perfect_film_in_r²SCAN": {"C_Q_MHz": -7.4, "η": 0.38}, "C_Q_MHz": {"r²SCAN": -11.8, "LAK": -13.0, "HSE06": -12.1}, "η": {"r²SCAN": 0.28, "LAK": 0.24, "HSE06": 0.31}}], "other_atoms_within_4_Å": {"columns": "the atom (and its neighbours), its distance from the defect in Å, C_Q in MHz in the perfect film in r²SCAN, the same here in r²SCAN, LAK and HSE06, and η here in r²SCAN", "rows": ["O 83 (InGa2) 2.58 5.58 3.39 3.21 3.54 0.66", "O 138 (InGa2) 2.72 6.41 5.84 5.47 6.03 0.45", "O 101 (Ga2Zn) 2.77 6.57 5.97 5.60 6.17 0.72", "O 72 (Ga3Zn) 2.79 -4.29 3.23 3.09 3.33 0.80", "O 99 (Ga3) 2.98 6.56 6.64 6.22 6.87 0.15", "O 142 (In2Ga) 3.15 5.09 4.77 4.43 5.00 0.48", "Ga 17 (4 O) 3.18 19.6 22.0 22.1 22.7 0.38", "Ga 21 (4 O) 3.28 -12.6 -15.4 -15.4 -16.2 0.79", "O 89 (InGaZn) 3.36 4.65 3.84 3.63 4.00 0.66", "O 143 (Ga3Zn, was Ga3) 3.38 4.15 -2.47 -2.31 -2.60 0.54", "Ga 28 (4 O) 3.40 18.5 16.5 16.6 17.2 0.64", "Zn 65 (6 O, was 4 O) 3.45 33.5 18.5 18.9 18.8 0.54", "O 85 (Ga2Zn, was InGaZn2) 3.60 -3.23 5.57 -5.39 5.75 0.99"]}, "run_times": ["r²SCAN ground state, with core levels and field gradients, in VASP, 2 runs (173 to 174 atoms): 453 to 471 s each on 16 vCPUs (AMD EPYC, Intel Xeon).", "LAK ground state, with core levels and field gradients, in VASP (173 atoms): 781 s on 16 vCPUs (Intel Xeon).", "HSE06 ground state, with core levels and field gradients, in VASP (173 atoms): 3,199 s on 16 vCPUs (Intel Xeon)."]}